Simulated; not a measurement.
{"series": "the O vacancy in a stack of Al₂O₃ on Al₀.₂₅Ga₀.₇₅N(0001), by its depth at interface 2, the N face, (000-1), of Al₀.₂₅Ga₀.₇₅N under Al₂O₃", "what_changes": "its depth, and with it the local bonds and strain, and the potential of any built-in field, which in a glass is an accident of this small cell", "about": "These values are gathered from the members' own records, and the series may have further members that aren't given here. A pair of members is compared in the methods that have both. The methods disagree on it if two put it in opposite orders, each by more than any stated margin, and it's otherwise too close to tell if one is within that margin. Signs are counted likewise. A percentage is null where the mean size is within the margin. Agreement between methods doesn't show that they're right.", "quantities": [{"quantity": "the level +2/+1, in eV over the valence edge of Al₀.₂₅Ga₀.₇₅N", "methods_and_checks": ["Plane-wave PAW DFT, with waves that fade out about a cutoff of 510 eV and end at 561, the one k-point (¼, ¼, ¼) and 0.01 eV of Gaussian smearing. The meta-GGA r²SCAN and the screened hybrid HSE06 each relaxed all the atoms, at a fixed lattice. Each cell is a periodic stack of 200 to 350 atoms or so, and a charge's images are corrected for in a model of layered dielectrics. Each charge has the lowest form that a search found near that site with the charge kept at the defect. Where a level lies outside the stack's gap, one of its charges is only metastable, and may lie several eV over a form that gives its carrier to the bands. A layer's band edges are calculated apart, in the same functional on a k-mesh, and lined up by the potential at its inner atoms. They are the bulk material's, and lack a thin layer's confinement, though a monolayer's are those of the lone sheet. A crystal's have r²SCAN's shift from spin–orbit coupling, which nothing else has, and a glass's lie in the tails of its bands. Against 10 measured levels of dangling bonds at Si and SiC under SiO₂, HSE06 was 0.58 eV off on average (28% of the gap). That failed our check, as it did no better between like cases than predicting no change. On Si its +1/0 levels were on average 0.31 eV too low (28%), and its 0/−1 levels 0.13 eV too high (12%). On SiC those of a C adatom over a second-layer C, which may not be the measured centre, were 2.01 eV too high (62%). On the hollow site, which was tried afterwards, its +1/0 level was 0.43 eV too low (13%), and its 0/−1 level 0.92 eV too high (28%). Against 46 measured levels of main-group defects in bulk crystals, placed in the middle of such stacks' channels, HSE06 gave a value for 43, and was 0.13 eV off on average (7% of the gap). That missed our marks, but beat predicting no change between like cases. Against 24 measured levels of transition metals placed likewise, HSE06 was 0.18 eV off on average (13% of the gap). That passed our check. Against 9 measured levels in insulators, which are less surely assigned, HSE06 gave a value for 7, and was 0.54 eV off on average (8% of the insulator's calculated gap), mostly too low. That missed our marks, but beat predicting no change between like cases. Against 36 measured valence offsets at insulators, HSE06 was 0.73 eV off on average (36% of their size), mostly too low. That missed our marks, but beat predicting no change between like cases. HSE06's isotropic hyperfine couplings were a median of 22% from 9 measured ones. That missed our marks, but beat predicting no change between like cases. On Al₂O₃ on Al₀.₂₅Ga₀.₇₅N(0001): The disorder of so small a cell leaves a built-in field of about 0.6 V/nm in the film, in HSE06, which shifts its levels with depth. The Al₂O₃ has partly ordered, following the crystal, with its O in five planes, so it is no true glass, though its band edges are taken as the glass's. No vacancy was annealed. An ionic glass can close up around an ionised one, so charge +2 may reach lower forms, which would raise its levels. In two bulk cells of amorphous IGZO, anneals gained 0.5 to 0.9 eV, though much of that may have been the glass's own ageing."], "members": [{"member": "4.7 Å into the amorphous Al₂O₃ from interface 2, the N face, (000-1), of Al₀.₂₅Ga₀.₇₅N under Al₂O₃ (at O263, which was bonded to three Al)", "note": "In charge 0 the atoms ended in different forms in HSE06 and r²SCAN, so part of their difference is one of structure.", "HSE06": 2.79, "HISS": 3.34, "TASK": 2.37, "r²SCAN": 2.09}, {"member": "3.9 Å into the amorphous Al₂O₃ from interface 2, the N face, (000-1), of Al₀.₂₅Ga₀.₇₅N under Al₂O₃ (at O237, which was bonded to four Al)", "note": "In HSE06 these two charges are never the lowest together.", "HSE06": 4.48, "HISS": 5.09, "TASK": 4.35, "r²SCAN": 3.82}, {"member": "3.2 Å into the amorphous Al₂O₃ from interface 2, the N face, (000-1), of Al₀.₂₅Ga₀.₇₅N under Al₂O₃ (at O265, which was bonded to three Al)", "note": "In HSE06 these atoms have left their sites in the clean stack, by up to 2.0 Å: in charge +2, O185. The energies and levels of such a charge include that rearrangement. In charge +2 the atoms ended in different forms in HSE06 and r²SCAN, so part of their difference is one of structure. A cell of twice the area moves HSE06's energy of charge +2 by +0.20 eV, so the values aren't converged to better than that.", "HSE06": 2.81, "HISS": 3.4, "TASK": 2.31, "r²SCAN": 2.14}, {"member": "2.9 Å into the amorphous Al₂O₃ from interface 2, the N face, (000-1), of Al₀.₂₅Ga₀.₇₅N under Al₂O₃ (at O184, which was bonded to three Al)", "note": "In HSE06 these two charges are never the lowest together. In HSE06 these atoms have left their sites in the clean stack, by up to 2.3 Å: in charge +2, Al236. The energies and levels of such a charge include that rearrangement.", "HSE06": 2.34, "HISS": 2.72, "TASK": 1.89, "r²SCAN": 1.6}, {"member": "1.7 Å into the amorphous Al₂O₃ from interface 2, the N face, (000-1), of Al₀.₂₅Ga₀.₇₅N under Al₂O₃ (at O254, which was bonded to three Al)", "note": "In HSE06 these two charges are never the lowest together. In HSE06's charge 0 a neighbouring H has moved into the vacant site and left its own, which makes another defect. So a level between such a charge and another joins two different defects. In HSE06's charge 0 one of the stack's own H atoms has left its bond (N1–H166), which makes another defect. Its energy and levels include that reaction.", "HSE06": 2.95, "HISS": 3.38, "TASK": 2.9, "r²SCAN": 2.35}, {"member": "1.1 Å into the amorphous Al₂O₃ from interface 2, the N face, (000-1), of Al₀.₂₅Ga₀.₇₅N under Al₂O₃ (at O187, which was bonded to three Al)", "note": "In HSE06 these two charges are never the lowest together. In r²SCAN charge +2 lies 3.82 eV lower, by its relaxation alone, once the defect has moved to a site nearby, which isn't counted here. In HSE06's charge +1, 0, −1 and −2 a neighbouring N has moved into the vacant site and left its own, which makes another defect. So a level between such a charge and another joins two different defects. A cell of twice the area moves HSE06's energy of charge −2 by +0.15 eV, so the values aren't converged to better than that.", "HSE06": 1.93, "HISS": 2.3, "TASK": 1.03, "r²SCAN": 1.2}], "agreement": {"margin": 0.05, "HISS against HSE06": {"on_each_member's_sign": {"agree": 6, "disagree": 0}, "on_each_pair's_order": {"agree": 12, "disagree": 0, "too_close_to_tell": 3}, "mean_difference": 0.488, "mean_absolute_difference_as_percent_of_the_mean_size": 16.9, "mean_absolute_difference_in_changes_between_members_as_percent_of_their_mean_size": 13.4}, "TASK against HSE06": {"on_each_member's_sign": {"agree": 6, "disagree": 0}, "on_each_pair's_order": {"agree": 14, "disagree": 0, "too_close_to_tell": 1}, "mean_difference": -0.408, "mean_absolute_difference_as_percent_of_the_mean_size": 14.2, "mean_absolute_difference_in_changes_between_members_as_percent_of_their_mean_size": 36.9}, "r²SCAN against HSE06": {"on_each_member's_sign": {"agree": 6, "disagree": 0}, "on_each_pair's_order": {"agree": 14, "disagree": 0, "too_close_to_tell": 1}, "mean_difference": -0.683, "mean_absolute_difference_as_percent_of_the_mean_size": 23.7, "mean_absolute_difference_in_changes_between_members_as_percent_of_their_mean_size": 6.4}}}, {"quantity": "the level +1/0, in eV over the valence edge of Al₀.₂₅Ga₀.₇₅N", "methods_and_checks": ["Plane-wave PAW DFT, with waves that fade out about a cutoff of 510 eV and end at 561, the one k-point (¼, ¼, ¼) and 0.01 eV of Gaussian smearing. The meta-GGA r²SCAN and the screened hybrid HSE06 each relaxed all the atoms, at a fixed lattice. Each cell is a periodic stack of 200 to 350 atoms or so, and a charge's images are corrected for in a model of layered dielectrics. Each charge has the lowest form that a search found near that site with the charge kept at the defect. Where a level lies outside the stack's gap, one of its charges is only metastable, and may lie several eV over a form that gives its carrier to the bands. A layer's band edges are calculated apart, in the same functional on a k-mesh, and lined up by the potential at its inner atoms. They are the bulk material's, and lack a thin layer's confinement, though a monolayer's are those of the lone sheet. A crystal's have r²SCAN's shift from spin–orbit coupling, which nothing else has, and a glass's lie in the tails of its bands. Against 10 measured levels of dangling bonds at Si and SiC under SiO₂, HSE06 was 0.58 eV off on average (28% of the gap). That failed our check, as it did no better between like cases than predicting no change. On Si its +1/0 levels were on average 0.31 eV too low (28%), and its 0/−1 levels 0.13 eV too high (12%). On SiC those of a C adatom over a second-layer C, which may not be the measured centre, were 2.01 eV too high (62%). On the hollow site, which was tried afterwards, its +1/0 level was 0.43 eV too low (13%), and its 0/−1 level 0.92 eV too high (28%). Against 46 measured levels of main-group defects in bulk crystals, placed in the middle of such stacks' channels, HSE06 gave a value for 43, and was 0.13 eV off on average (7% of the gap). That missed our marks, but beat predicting no change between like cases. Against 24 measured levels of transition metals placed likewise, HSE06 was 0.18 eV off on average (13% of the gap). That passed our check. Against 9 measured levels in insulators, which are less surely assigned, HSE06 gave a value for 7, and was 0.54 eV off on average (8% of the insulator's calculated gap), mostly too low. That missed our marks, but beat predicting no change between like cases. Against 36 measured valence offsets at insulators, HSE06 was 0.73 eV off on average (36% of their size), mostly too low. That missed our marks, but beat predicting no change between like cases. HSE06's isotropic hyperfine couplings were a median of 22% from 9 measured ones. That missed our marks, but beat predicting no change between like cases. On Al₂O₃ on Al₀.₂₅Ga₀.₇₅N(0001): The disorder of so small a cell leaves a built-in field of about 0.6 V/nm in the film, in HSE06, which shifts its levels with depth. The Al₂O₃ has partly ordered, following the crystal, with its O in five planes, so it is no true glass, though its band edges are taken as the glass's. No vacancy was annealed. An ionic glass can close up around an ionised one, so charge +2 may reach lower forms, which would raise its levels. In two bulk cells of amorphous IGZO, anneals gained 0.5 to 0.9 eV, though much of that may have been the glass's own ageing."], "members": [{"member": "4.7 Å into the amorphous Al₂O₃ from interface 2, the N face, (000-1), of Al₀.₂₅Ga₀.₇₅N under Al₂O₃ (at O263, which was bonded to three Al)", "note": "In charge 0 the atoms ended in different forms in HSE06 and r²SCAN, so part of their difference is one of structure.", "HSE06": 3.05, "HISS": 3.55, "TASK": 2.7, "r²SCAN": 2.5}, {"member": "3.9 Å into the amorphous Al₂O₃ from interface 2, the N face, (000-1), of Al₀.₂₅Ga₀.₇₅N under Al₂O₃ (at O237, which was bonded to four Al)", "note": "In HSE06 these two charges are never the lowest together.", "HSE06": 3.32, "HISS": 3.95, "TASK": 2.96, "r²SCAN": 2.75}, {"member": "3.2 Å into the amorphous Al₂O₃ from interface 2, the N face, (000-1), of Al₀.₂₅Ga₀.₇₅N under Al₂O₃ (at O265, which was bonded to three Al)", "note": "In HSE06 these atoms have left their sites in the clean stack, by up to 2.0 Å: in charge +2, O185. The energies and levels of such a charge include that rearrangement. In charge +2 the atoms ended in different forms in HSE06 and r²SCAN, so part of their difference is one of structure. A cell of twice the area moves HSE06's energy of charge +2 by +0.20 eV, so the values aren't converged to better than that.", "HSE06": 3.42, "HISS": 4.04, "TASK": 3.22, "r²SCAN": 2.89}, {"member": "2.9 Å into the amorphous Al₂O₃ from interface 2, the N face, (000-1), of Al₀.₂₅Ga₀.₇₅N under Al₂O₃ (at O184, which was bonded to three Al)", "note": "In HSE06 these two charges are never the lowest together. In HSE06 these atoms have left their sites in the clean stack, by up to 2.3 Å: in charge +2, Al236. The energies and levels of such a charge include that rearrangement.", "HSE06": 1.57, "HISS": 2.04, "TASK": 1.32, "r²SCAN": 1.1}, {"member": "1.7 Å into the amorphous Al₂O₃ from interface 2, the N face, (000-1), of Al₀.₂₅Ga₀.₇₅N under Al₂O₃ (at O254, which was bonded to three Al)", "note": "In HSE06 these two charges are never the lowest together. In HSE06's charge 0 a neighbouring H has moved into the vacant site and left its own, which makes another defect. So a level between such a charge and another joins two different defects. In HSE06's charge 0 one of the stack's own H atoms has left its bond (N1–H166), which makes another defect. Its energy and levels include that reaction.", "HSE06": 2.18, "HISS": 2.53, "TASK": 1.29, "r²SCAN": 1.52}, {"member": "1.1 Å into the amorphous Al₂O₃ from interface 2, the N face, (000-1), of Al₀.₂₅Ga₀.₇₅N under Al₂O₃ (at O187, which was bonded to three Al)", "note": "In HSE06 these two charges are never the lowest together. In r²SCAN charge +2 lies 3.82 eV lower, by its relaxation alone, once the defect has moved to a site nearby, which isn't counted here. In HSE06's charge +1, 0, −1 and −2 a neighbouring N has moved into the vacant site and left its own, which makes another defect. So a level between such a charge and another joins two different defects. A cell of twice the area moves HSE06's energy of charge −2 by +0.15 eV, so the values aren't converged to better than that.", "HSE06": 1.52, "HISS": 1.94, "TASK": 0.97, "r²SCAN": 0.97}], "agreement": {"margin": 0.05, "HISS against HSE06": {"on_each_member's_sign": {"agree": 6, "disagree": 0}, "on_each_pair's_order": {"agree": 14, "disagree": 0, "too_close_to_tell": 1}, "mean_difference": 0.498, "mean_absolute_difference_as_percent_of_the_mean_size": 19.9, "mean_absolute_difference_in_changes_between_members_as_percent_of_their_mean_size": 13.0}, "TASK against HSE06": {"on_each_member's_sign": {"agree": 6, "disagree": 0}, "on_each_pair's_order": {"agree": 13, "disagree": 0, "too_close_to_tell": 2}, "mean_difference": -0.433, "mean_absolute_difference_as_percent_of_the_mean_size": 17.3, "mean_absolute_difference_in_changes_between_members_as_percent_of_their_mean_size": 27.9}, "r²SCAN against HSE06": {"on_each_member's_sign": {"agree": 6, "disagree": 0}, "on_each_pair's_order": {"agree": 14, "disagree": 0, "too_close_to_tell": 1}, "mean_difference": -0.555, "mean_absolute_difference_as_percent_of_the_mean_size": 22.1, "mean_absolute_difference_in_changes_between_members_as_percent_of_their_mean_size": 6.9}}}, {"quantity": "the formation energy of charge +2, in eV, with atoms exchanged with their elements and the Fermi level at the valence edge of Al₀.₂₅Ga₀.₇₅N"}, {"quantity": "the formation energy of charge +1, in eV, with atoms exchanged with their elements and the Fermi level at the valence edge of Al₀.₂₅Ga₀.₇₅N"}, {"quantity": "the formation energy of charge 0, in eV, with atoms exchanged with their elements"}, {"quantity": "the level +2/0, in eV over the valence edge of Al₀.₂₅Ga₀.₇₅N", "methods_and_checks": ["Plane-wave PAW DFT, with waves that fade out about a cutoff of 510 eV and end at 561, the one k-point (¼, ¼, ¼) and 0.01 eV of Gaussian smearing. The meta-GGA r²SCAN and the screened hybrid HSE06 each relaxed all the atoms, at a fixed lattice. Each cell is a periodic stack of 200 to 350 atoms or so, and a charge's images are corrected for in a model of layered dielectrics. Each charge has the lowest form that a search found near that site with the charge kept at the defect. Where a level lies outside the stack's gap, one of its charges is only metastable, and may lie several eV over a form that gives its carrier to the bands. A layer's band edges are calculated apart, in the same functional on a k-mesh, and lined up by the potential at its inner atoms. They are the bulk material's, and lack a thin layer's confinement, though a monolayer's are those of the lone sheet. A crystal's have r²SCAN's shift from spin–orbit coupling, which nothing else has, and a glass's lie in the tails of its bands. Against 10 measured levels of dangling bonds at Si and SiC under SiO₂, HSE06 was 0.58 eV off on average (28% of the gap). That failed our check, as it did no better between like cases than predicting no change. On Si its +1/0 levels were on average 0.31 eV too low (28%), and its 0/−1 levels 0.13 eV too high (12%). On SiC those of a C adatom over a second-layer C, which may not be the measured centre, were 2.01 eV too high (62%). On the hollow site, which was tried afterwards, its +1/0 level was 0.43 eV too low (13%), and its 0/−1 level 0.92 eV too high (28%). Against 46 measured levels of main-group defects in bulk crystals, placed in the middle of such stacks' channels, HSE06 gave a value for 43, and was 0.13 eV off on average (7% of the gap). That missed our marks, but beat predicting no change between like cases. Against 24 measured levels of transition metals placed likewise, HSE06 was 0.18 eV off on average (13% of the gap). That passed our check. Against 9 measured levels in insulators, which are less surely assigned, HSE06 gave a value for 7, and was 0.54 eV off on average (8% of the insulator's calculated gap), mostly too low. That missed our marks, but beat predicting no change between like cases. Against 36 measured valence offsets at insulators, HSE06 was 0.73 eV off on average (36% of their size), mostly too low. That missed our marks, but beat predicting no change between like cases. HSE06's isotropic hyperfine couplings were a median of 22% from 9 measured ones. That missed our marks, but beat predicting no change between like cases. On Al₂O₃ on Al₀.₂₅Ga₀.₇₅N(0001): The disorder of so small a cell leaves a built-in field of about 0.6 V/nm in the film, in HSE06, which shifts its levels with depth. The Al₂O₃ has partly ordered, following the crystal, with its O in five planes, so it is no true glass, though its band edges are taken as the glass's. No vacancy was annealed. An ionic glass can close up around an ionised one, so charge +2 may reach lower forms, which would raise its levels. In two bulk cells of amorphous IGZO, anneals gained 0.5 to 0.9 eV, though much of that may have been the glass's own ageing."], "members": [{"member": "3.9 Å into the amorphous Al₂O₃ from interface 2, the N face, (000-1), of Al₀.₂₅Ga₀.₇₅N under Al₂O₃ (at O237, which was bonded to four Al)", "HSE06": 3.9, "HISS": 4.52, "TASK": 3.66, "r²SCAN": 3.29}, {"member": "2.9 Å into the amorphous Al₂O₃ from interface 2, the N face, (000-1), of Al₀.₂₅Ga₀.₇₅N under Al₂O₃ (at O184, which was bonded to three Al)", "note": "In HSE06 these atoms have left their sites in the clean stack, by up to 2.3 Å: in charge +2, Al236. The energies and levels of such a charge include that rearrangement.", "HSE06": 1.96, "HISS": 2.38, "TASK": 1.61, "r²SCAN": 1.35}, {"member": "1.7 Å into the amorphous Al₂O₃ from interface 2, the N face, (000-1), of Al₀.₂₅Ga₀.₇₅N under Al₂O₃ (at O254, which was bonded to three Al)", "note": "In HSE06's charge 0 a neighbouring H has moved into the vacant site and left its own, which makes another defect. So a level between such a charge and another joins two different defects. In HSE06's charge 0 one of the stack's own H atoms has left its bond (N1–H166), which makes another defect. Its energy and levels include that reaction.", "HSE06": 2.56, "HISS": 2.95, "TASK": 2.09, "r²SCAN": 1.93}, {"member": "1.1 Å into the amorphous Al₂O₃ from interface 2, the N face, (000-1), of Al₀.₂₅Ga₀.₇₅N under Al₂O₃ (at O187, which was bonded to three Al)", "note": "In r²SCAN charge +2 lies 3.82 eV lower, by its relaxation alone, once the defect has moved to a site nearby, which isn't counted here. In HSE06's charge +1, 0, −1 and −2 a neighbouring N has moved into the vacant site and left its own, which makes another defect. So a level between such a charge and another joins two different defects. A cell of twice the area moves HSE06's energy of charge −2 by +0.15 eV, so the values aren't converged to better than that.", "HSE06": 1.72, "HISS": 2.12, "TASK": 1.0, "r²SCAN": 1.08}], "agreement": {"margin": 0.05, "HISS against HSE06": {"on_each_member's_sign": {"agree": 4, "disagree": 0}, "on_each_pair's_order": {"agree": 6, "disagree": 0}, "mean_difference": 0.457, "mean_absolute_difference_as_percent_of_the_mean_size": 18.0, "mean_absolute_difference_in_changes_between_members_as_percent_of_their_mean_size": 9.9}, "TASK against HSE06": {"on_each_member's_sign": {"agree": 4, "disagree": 0}, "on_each_pair's_order": {"agree": 6, "disagree": 0}, "mean_difference": -0.445, "mean_absolute_difference_as_percent_of_the_mean_size": 17.6, "mean_absolute_difference_in_changes_between_members_as_percent_of_their_mean_size": 21.8}, "r²SCAN against HSE06": {"on_each_member's_sign": {"agree": 4, "disagree": 0}, "on_each_pair's_order": {"agree": 6, "disagree": 0}, "mean_difference": -0.622, "mean_absolute_difference_as_percent_of_the_mean_size": 24.6, "mean_absolute_difference_in_changes_between_members_as_percent_of_their_mean_size": 1.5}}}]}